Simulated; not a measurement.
{"formula": "Na2LiP3O9·4H2O", "space_group": "P-1", "property": "effective masses", "method": {"name": "r²SCAN without spin–orbit coupling or phonons, as the bare bands' conductivity masses, averaged over each edge's carriers at 300 K", "program": "The DFT code and BoltzTraP2 26.3.1", "known_error": "We have no test on bands as narrow as its holes', whose masses depend strongly on the functional, and whose real carriers often hop as small polarons, while in our tests the electrons' masses of 12 semiconductors were 8% off HSE06's."}, "notes": ["A carrier's mass is the harmonic mean over directions.", "The distance to the next band is the least at one k-point, among the states within 0.1 eV of the edge.", "A density-of-states mass gives the effective density of states at 300 K, and can lie under the conductivity mass where a band isn't parabolic.", "Values are capped at 50 mₑ. A heavier mass is only rough, and the interpolation's noise can make it far too light.", "Coordinates of k are in the reciprocal axes of the conventional cell.", "The remaining notes are on the crystal's structure and ground state.", "The gap in r²SCAN is typically 20 to 30% too narrow, by our tests."], "values": {"electron_mass_mₑ": 0.56, "electron_masses_by_direction_mₑ": {"at 19° from [10−1]": 0.55, "at 8° from b": 0.56, "at 13° from [101]": 0.58}, "electron_density_of_states_mass_mₑ": 0.56, "effective_density_of_conduction_states_at_300_K_per_cm3": 1e+19, "conduction_bottom_at": "Γ", "distance_to_the_next_conduction_band_eV": 1.59, "hole_mass_mₑ": 37, "hole_masses_by_direction_mₑ": {"at 7° from b": 22, "at 9° from the normal to the ab plane": "over 50", "at 18° from a": "over 50"}, "hole_density_of_states_mass_mₑ": 15, "effective_density_of_valence_states_at_300_K_per_cm3": 1.4e+21, "valence_top_at": "zone-boundary point k = (0.5, 0, −0.5)", "distance_to_the_next_valence_band_eV": 0.0}, "structure": {"cell": {"a": 6.88, "b": 9.333, "c": 9.785, "alpha": 94.95, "beta": 104.34, "gamma": 108.15}, "sites": [["Na", "2i", 0.0643, 0.4494, 0.3457], ["Na", "2i", 0.3124, 0.839, 0.5331], ["Li", "2i", 0.1268, 0.2409, 0.1145], ["H", "2i", 0.0317, 0.9505, 0.1366], ["H", "2i", 0.0728, 0.7194, 0.2078], ["H", "2i", 0.1799, 0.0583, 0.2795], ["H", "2i", 0.2383, 0.811, 0.8393], ["H", "2i", 0.241, 0.7123, 0.9554], ["H", "2i", 0.2937, 0.7063, 0.2322], ["H", "2i", 0.4112, 0.0623, 0.1804], ["H", "2i", 0.4663, 0.0489, 0.8235], ["P", "2i", 0.2255, 0.203, 0.5304], ["P", "2i", 0.3138, 0.2757, 0.8379], ["P", "2i", 0.4248, 0.5182, 0.6782], ["O", "2i", 0.0299, 0.2221, 0.442], ["O", "2i", 0.1426, 0.0508, 0.1752], ["O", "2i", 0.1417, 0.7329, 0.8764], ["O", "2i", 0.1605, 0.2387, 0.9251], ["O", "2i", 0.1818, 0.6983, 0.2789], ["O", "2i", 0.1887, 0.1682, 0.6834], ["O", "2i", 0.2654, 0.5812, 0.5987], ["O", "2i", 0.3139, 0.0917, 0.4733], ["O", "2i", 0.3351, 0.4443, 0.8047], ["O", "2i", 0.3463, 0.3864, 0.2631], ["O", "2i", 0.4195, 0.3662, 0.5826], ["O", "2i", 0.4449, 0.9426, 0.7886], ["O", "2i", 0.4724, 0.7405, 0.1124]], "relaxed_in": "r²SCAN", "starting_structure": "a measured one from the Crystallography Open Database"}, "ground_state": {"method": "r²SCAN", "program": "dft", "energy_above_hull_meV_per_atom": 26, "magnetic_order": "none"}, "notes_on_the_results": {"notes": ["Holes, whose edge lies at the zone-boundary point k = (0.5, 0, −0.5): 22.4 mₑ at 7° from b, 50 at 9° from the normal to the ab plane and 61 at 18° from a, with a harmonic mean of 37.0. Their density-of-states mass, with all bands and valleys, is 14.8 mₑ. At the edge's own wavevector, the next band lies 0.11 eV lower. Among the states within 0.1 eV of the edge, that vertical distance falls to zero."]}, "run_times": {"this_property": ["r²SCAN single point with band energies, 5 runs (54 atoms, 18 k-points): from 25 s (bands at 50 k-points) to 1.8 min (bands at 320 k-points) on 16 vCPUs (AMD EPYC), summing to 5.1 min.", "BoltzTraP2, band interpolation and Boltzmann transport (54 atoms, 7 bands, 483 irreducible k-points): 5 s on 4 vCPUs (Intel Xeon).", "Together these used 82 vCPU-minutes."]}}